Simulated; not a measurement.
{"formula": "ZrSe2", "space_group": "P-3m1", "property": "point defect", "of": {"defect": "interstitial H"}, "method": {"name": "r²SCAN+rVV10 supercell at one k-point, searched from several starting structures in PBEsol, corrected for its size, and set against HSE06's band edges", "program": "VASP 6.6.1, with our DFT code for the band edges and the permittivity, and pydefect 0.10.1 for the correction", "known_error": "Hydrogen's levels were 0.07 eV from measured ones on average in eight semiconductors; formation energies were 0.5 eV off for Schottky and Frenkel pairs, nearly all in halides, and a like calculation of neutral oxygen vacancies was 0.8 eV off."}, "notes": ["Charges from +1 to −1 were calculated, in a supercell of 54 atoms whose images lie 11.4 Å apart. There, at one mean-value k-point, away from Γ, VASP relaxed eleven defect structures with PBEsol, and then, with r²SCAN+rVV10, the best at each charge that the defect held. A relaxation stops, often at its first step in the second functional, once it is predicted to gain under 4 meV more in the first or 8 meV in the second, and that gain is counted. One that runs out of steps may have up to 50 meV left. The size correction (after Kumagai and Oba) uses a static permittivity of 7 to 58 by axis.", "H₂ is taken as no richer than at 1000 K and 1 bar, and all else is at 0 K.", "Only the nearest neighbours are listed, so longer bonds may be left out."], "caution": "The crystal's structure or ground state is in some doubt; see the notes after the results.", "values": {"host_band_gap_eV": 0.96, "stable_charges": [1, -1], "transition_levels": [{"charges": "+1/-1", "above_valence_band_eV": 0.77, "below_conduction_band_eV": 0.2}], "formation_energy_with_fermi_level_at_valence_band_top_eV": {"+1": 0.8, "-1": 2.33}, "formation_energy_with_fermi_level_in_mid_gap_eV": 1.28, "growth_for_these_energies": {"favours_the_defect": "most", "chemical_potentials_from_elements_at_0_K_eV": {"H": -0.71}, "in_equilibrium_with": ["H₂ gas at 1000 K and 1 bar"]}}, "structure": {"cell": {"a": 3.788, "c": 6.183}, "sites": [["Zr", "1a", 0, 0, 0], ["Se", "2d", "1/3", "2/3", 0.2537]], "relaxed_in": "r²SCAN+rVV10", "starting_structure": "a calculated one from the Materials Project"}, "ground_state": {"method": "r²SCAN+rVV10", "program": "our DFT code", "energy_above_hull_meV_per_atom": 0, "magnetic_order": "none"}, "notes_on_the_results": {"notes": ["Aligned by the mean electrostatic potential, HSE06's valence-band top lies 0.19 eV below r²SCAN+rVV10's, and its conduction-band bottom 0.18 eV above r²SCAN+rVV10's, whose gap is 0.60 eV with the supercell's settings. Unless it is said below, a deep level stays put while those edges move, so its depth changes by that edge's shift.", "The level (+1/−1) takes more than one electron at once (negative U), and there the charge 0 lies 0.19 eV higher by a hydrogen-like estimate.", "At a charge of +1, it has 1 Se at 1.48 Å. At a charge of −1, it has 3 Zr at 2.09 Å and 3 Se at 2.46 to 2.53 Å.", "The remaining notes are on the crystal's structure and ground state.", "At its size, the gap in r²SCAN+rVV10 is typically 20 to 40% too narrow, by our tests, and can be under half the real one."]}, "run_times": {"this_property": ["Our DFT code, r²SCAN single point, 2 runs (3 atoms): 5 s (144 k-points) and 7 s (576 k-points) on 4 vCPUs (Intel Xeon).", "Our DFT code, r²SCAN single point with band energies, 4 runs (3 atoms): from 4 s (320 k-points, bands at 12 k-points) to 9 s (320 k-points, bands at 33 k-points) on 4 vCPUs, summing to 25 s.", "Our DFT code, HSE06 single point with band energies (3 atoms, 240 k-points, bands at 3 k-points): 26 s on 16 vCPUs (AMD EPYC).", "Our DFT code, r²SCAN DFPT Γ-point phonons, permittivity and Born charges with their ground state (3 atoms, 320 k-points, 1,352-point k-mesh for the density and further k-points of its own for the field's response): 45 s on 4 vCPUs (AMD EPYC).", "pydefect, finite-size charge corrections, 12 runs: 2 to 3 s each on 4 vCPUs, summing to 33 s.", "Its runs, timed or not, include those on the perfect crystal, and any on an element, but not those behind its hull of competing phases."]}}